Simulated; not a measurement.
{"molecule": "RuI2(CO)", "what": "How carbonyldiiodoruthenium ionises, takes up an electron and breaks into ions, in the gas", "formula": "CI2ORu", "ligands": {"CO": "carbonyl"}, "about": "Each species is calculated as one molecule in vacuum, in its lowest form found. Molecules are chosen to fill series, and some have never been made.", "series": ["The ions of Ru(CO)X2, in the gas", "The ions of RuIₙ(CO), in the gas", "The ions of RuI2(CO)ₙ, in the gas", "Ions by the loss of X from Ru(CO)X2, in the gas", "Ions by the loss of I from RuI2(CO)ₙ, in the gas", "Ions by the loss of CO from Ru(CO)X2, in the gas", "Ions by the loss of CO from RuIₙ(CO), in the gas", "Ions by the loss of CO from RuI2(CO)ₙ, in the gas"], "method": {"program": "PySCF 2.15.1, with density fitting. Our own code converges most of its orbitals, by direct minimisation, moves the atoms, and does some of its sums in a faster order.", "structures": "Relaxed in ωB97X-D3(BJ) and def2-TZVP (def2-SVP on C and H past 12 atoms), with core potentials beyond Kr, and with diffuse s and p functions for an anion. Differences of its forces gave the harmonic vibrations. Hirshfeld's charges and spins rest on spherical, spin-restricted Hartree–Fock atoms in their ground configurations, with fractional fillings.", "search": "A neutral's shapes, conformers and spins were searched with the learned potential OrbMol-v2, and then with DFT. Each ion was relaxed in its likely spins, first in def2-SVP, from the neutral's structure, from forms that the potential proposed and, with up to 8 atoms, from stretched and bent ones. It's the lowest form that any start reached, even if its bonds changed. Other isomers weren't searched for, and may lie lower.", "energies": "Differences of single points on those structures, with all electrons and scalar relativity (X2C), in x2c-TZVPPall with diffuse s, p and d functions (on H, x2c-TZVPall with a diffuse s). Each electronic state is the lowest found in ωB97X-D3(BJ), and the other methods start from it. Open shells are unrestricted, and so is a singlet where that was found to lower it. The main method is ωB97M-V, whose VV10 term is added after convergence, and B2GP-PLYP is a double hybrid. Each species has the spin that is lowest in ωB97M-V, unless all three other functionals put another lower. PBE0, and r²SCAN more so, tend to spread a hole or an extra electron too widely, which makes such ions too stable. An anion counts only if it holds its electron, in ωB97M-V and at its own structure, since the energy of one that doesn't depends on the basis.", "CCSD(T)": "On BHandHLYP's determinant of the same state, in x2c-QZVPPall with diffuse s to f functions (on H, x2c-TZVPPall with diffuse s and p). The empty orbitals are cut to the natural ones with fillings over about 10⁻⁴, and MP2 adds the rest. The valence is correlated, with the outer core of groups 1 to 12 and the filled d shell of groups 13 and 14. It isn't extrapolated to a complete basis.", "shared_terms": "Every method's value includes the same spin–orbit shift, from two-component X2C with Boettger's screening, in a split-valence basis, with 30% exact and 70% non-collinear Slater exchange, whose spin part is scaled where a transition metal's spin would otherwise change. In tests that scaling itself lowered a state by up to 0.14 eV (2% of an ionisation energy), and which states had it isn't recorded. The shift can also miss much of a degenerate level's lowering, which matters most in small radicals of heavy metals. Adiabatic values and thresholds are for 0 K, with the same unscaled zero-point energies. Vertical ones have none. An affinity is positive where the anion lies below the neutral.", "neutrals_whose_search_was_refined_in_PBE0-D3(BJ)_in_dft": ["RuI2", "CO"]}, "checks_against_measurements": ["On 24 measured vertical ionisation energies of transition metals' compounds (d⁰ and d¹⁰ halides and oxides, metallocenes and two carbonyls), ωB97M-V is off by a mean of 0.22 eV (2.3%), which passes the limit of 5% that was set beforehand, as do its trends. It had no case like this one, so this counts as unchecked.", "On 23 measured adiabatic ionisation energies of transition metals' compounds (small oxides, carbonyls, Cp compounds and three monofluorides), ωB97M-V is off by a mean of 0.22 eV (2.9%), which passes the limit of 5% that was set beforehand, as do its trends. It had no case like this one, so this counts as unchecked.", "On 36 measured adiabatic electron affinities of transition metals' compounds (mostly oxides and carbonyls, with only two halides), ωB97M-V is off by a mean of 0.20 eV (9.8%), which passes the limit of 12% that was set beforehand, as do its trends. It had no case like this one, so this counts as unchecked.", "On 14 measured vertical detachment energies (two thirds of them of metal halides' closed-shell anions), ωB97M-V is off by a mean of 0.13 eV (2.7%), but that is too few to judge. It gave no value for 1 more. Its mean signed error is -2.0%, and its largest is 0.22 eV. Its differences between related molecules are 17% off, and 5 of the 5 that are clearly not zero have the right sign. The other methods' mean errors are PBE0-D3(BJ) 11.1% on 14, r²SCAN-D4 15.0% on 14, B2GP-PLYP-D3(BJ) 5.4% on 14, CCSD(T) 1.2% on 14.", "On 16 measured thresholds of dissociative ionisation (of halomethanes, three hydrides and three carbonyls), ωB97M-V is off by a mean of 0.25 eV (2.1%), which passes the limit of 3% that was set beforehand, as do its trends. It had no case like this one, so this counts as unchecked.", "Vertical affinities and the other thresholds have no check of their own."], "check_of_the_search": "120 of these molecules, of up to 25 atoms, were drawn at random and calculated again from other starts, with twice the search. Of 63 main-group ones, 59 kept their ionisation energies and adiabatic affinity within 0.05 eV (about 0.5% of an ionisation energy), and in 1 a value changed by over 0.2 eV or only one search found the ion. Of 57 with a transition metal, 54 kept their ionisation energies and adiabatic affinity within 0.05 eV (about 0.5% of an ionisation energy), and in none a value changed by over 0.2 eV or only one search found the ion.", "check_in_a_second_code": "Psi4 1.11 repeated ωB97M-V's single points for 56 small molecules drawn at random, from its own first guess and with no search for the electronic state. Of 99 adiabatic ionisation energies and affinities, 88 agree within 0.02 eV (about 0.2% of an ionisation energy, or 1% of an affinity), and 9 differ by over 0.1 eV. In 8 of those Psi4's total energies are the higher, as they would be if it stopped in a higher state. The median difference is 0.3 meV. ", "doubts": ["ωB97X-D3(BJ)'s bonds from iodine to heavy atoms are often 1 to 2% shorter than PBE0-D3(BJ)'s, and probably too short and stiff. We estimate that this lowers every method's vertical affinity and detachment energy by about 0.05 eV for each iodine, and by up to 0.3 eV (10 to 17%) in SnI4.", "Some of these results are doubtful; see the notes after them."], "ionisation": {"vertical_ionisation_energy": {"eV": {"ωB97M-V": 8.83, "PBE0-D3(BJ)": 8.51, "r²SCAN-D4": 8.32, "B2GP-PLYP-D3(BJ)": 8.45, "CCSD(T)": 8.56}, "agreement": "They agree on its sign, and span 0.51 eV (6% of ωB97M-V's).", "of_which_eV": {"spin–orbit": -0.1}}, "adiabatic_ionisation_energy": {"eV": {"ωB97M-V": 8.71, "PBE0-D3(BJ)": 8.6, "r²SCAN-D4": 8.48, "B2GP-PLYP-D3(BJ)": 8.23, "CCSD(T)": 8.47}, "agreement": "They agree on its sign, and span 0.48 eV (6% of ωB97M-V's).", "of_which_eV": {"zero-point": 0.01, "spin–orbit": -0.05}}, "the_ion's_relaxation_from_the_neutral's_structure_in_ωB97M-V_eV": -0.19, "the_orbital_that_is_emptied_in_ωB97M-V": {"percent_on": {"I 5p": 67, "Ru 4d": 29}, "rms_radius_Å": 2.5, "without_that_electron_it_is_a": "quartet"}}, "attachment": {"vertical_electron_affinity": {"eV": {"ωB97M-V": 3.21, "PBE0-D3(BJ)": 3.02, "r²SCAN-D4": 2.99, "B2GP-PLYP-D3(BJ)": 3.25, "CCSD(T)": 3.23}, "agreement": "They agree on its sign, and span 0.26 eV (8% of ωB97M-V's).", "of_which_eV": {"spin–orbit": -0.05}}, "adiabatic_electron_affinity": {"eV": {"ωB97M-V": 3.33, "PBE0-D3(BJ)": 3.16, "r²SCAN-D4": 3.16, "B2GP-PLYP-D3(BJ)": 3.42, "CCSD(T)": 3.39}, "agreement": "They agree on its sign, and span 0.26 eV (8% of ωB97M-V's).", "of_which_eV": {"zero-point": 0.0, "spin–orbit": -0.04}}, "anion's_vertical_detachment_energy": {"eV": {"ωB97M-V": 3.42, "PBE0-D3(BJ)": 3.2, "r²SCAN-D4": 3.15, "B2GP-PLYP-D3(BJ)": 3.44, "CCSD(T)": 3.41}, "agreement": "They agree on its sign, and span 0.29 eV (8% of ωB97M-V's).", "of_which_eV": {"spin–orbit": -0.04}}, "the_ion's_relaxation_from_the_neutral's_structure_in_ωB97M-V_eV": -0.11, "the_extra_electron's_orbital_in_the_relaxed_anion_in_ωB97M-V": {"percent_on": {"Ru 4d": 82, "Ru 5s": 13}, "rms_radius_Å": 1.3, "without_that_electron_it_is_a": "triplet"}}, "breaking": {"a_threshold_is": "The least energy that an electron has to bring, for two parts at rest in their lowest forms. An ion can appear later than that, since no barrier or rate of breaking is calculated, and attachment happens only at the molecule's resonances, which aren't calculated either. A negative threshold means that the step gives out energy. To break a bond into neutrals or an ion pair, an electron usually has to excite the molecule first, which can take several eV more than the energy given. Only the breaks that are listed were calculated, and another, such as one within a ligand or the loss of H2 or HX, may need less.", "breaks": [{"parts": [{"species": "RuI(CO)", "name": "carbonyliodoruthenium", "spins": {"RuI(CO)": "quartet", "RuI(CO)⁺": "triplet", "RuI(CO)⁻": "triplet"}, "in_ωB97M-V_eV": {"adiabatic ionisation energy": 8.1, "adiabatic electron affinity": 2.58}}, {"species": "I", "name": "iodine atom", "spins": {"I": "doublet", "I⁺": "triplet", "I⁻": "singlet"}, "in_ωB97M-V_eV": {"adiabatic ionisation energy": 10.32, "adiabatic electron affinity": 2.92}}], "thresholds": [{"bond dissociation energy at 0 K": "RuI2(CO) → RuI(CO) + I", "eV": {"ωB97M-V": 2.28, "PBE0-D3(BJ)": 2.52, "r²SCAN-D4": 2.71, "B2GP-PLYP-D3(BJ)": 2.52, "CCSD(T)": 2.38}, "agreement": "They agree on its sign, and span 0.43 eV (19% of ωB97M-V's).", "of_which_eV": {"zero-point": -0.04, "spin–orbit": -0.25}}, {"dissociative ionisation": "e⁻ + RuI2(CO) → RuI(CO)⁺ + I + 2 e⁻", "eV": {"ωB97M-V": 10.38, "PBE0-D3(BJ)": 10.62, "r²SCAN-D4": 10.72, "B2GP-PLYP-D3(BJ)": 10.6, "CCSD(T)": 10.49}, "agreement": "They agree on its sign, and span 0.34 eV (3% of ωB97M-V's).", "of_which_eV": {"zero-point": -0.02, "spin–orbit": -0.3}, "dissociation_energy_of_RuI2(CO)⁺_into_these_in_ωB97M-V_eV": 1.68}, {"dissociative ionisation": "e⁻ + RuI2(CO) → RuI(CO) + I⁺ + 2 e⁻", "eV": {"ωB97M-V": 12.6, "PBE0-D3(BJ)": 12.88, "r²SCAN-D4": 13.1, "B2GP-PLYP-D3(BJ)": 12.79, "CCSD(T)": 12.64}, "agreement": "They agree on its sign, and span 0.50 eV (4% of ωB97M-V's).", "of_which_eV": {"zero-point": -0.04, "spin–orbit": -0.46}, "dissociation_energy_of_RuI2(CO)⁺_into_these_in_ωB97M-V_eV": 3.9}, {"dissociative attachment": "e⁻ + RuI2(CO) → RuI(CO)⁻ + I", "eV": {"ωB97M-V": -0.3, "PBE0-D3(BJ)": -0.08, "r²SCAN-D4": 0.0, "B2GP-PLYP-D3(BJ)": -0.31, "CCSD(T)": -0.28}, "agreement": "They leave its sign open, as one is within 0.05 eV of zero, and span 0.31 eV (103% of ωB97M-V's).", "of_which_eV": {"zero-point": -0.04, "spin–orbit": -0.26}, "dissociation_energy_of_RuI2(CO)⁻_into_these_in_ωB97M-V_eV": 3.02}, {"dissociative attachment": "e⁻ + RuI2(CO) → RuI(CO) + I⁻", "eV": {"ωB97M-V": -0.64, "PBE0-D3(BJ)": -0.45, "r²SCAN-D4": -0.29, "B2GP-PLYP-D3(BJ)": -0.39, "CCSD(T)": -0.55}, "agreement": "They agree on its sign, and span 0.35 eV (55% of ωB97M-V's).", "of_which_eV": {"zero-point": -0.04, "spin–orbit": 0.06}, "dissociation_energy_of_RuI2(CO)⁻_into_these_in_ωB97M-V_eV": 2.68}, {"ion pair": "e⁻ + RuI2(CO) → RuI(CO)⁺ + I⁻ + e⁻", "eV": {"ωB97M-V": 7.46, "PBE0-D3(BJ)": 7.65, "r²SCAN-D4": 7.71, "B2GP-PLYP-D3(BJ)": 7.69, "CCSD(T)": 7.55}, "agreement": "They agree on its sign, and span 0.25 eV (3% of ωB97M-V's).", "of_which_eV": {"zero-point": -0.02, "spin–orbit": 0.01}}]}, {"parts": [{"species": "RuI2", "name": "ruthenium diiodide", "spins": {"RuI2": "quintet", "RuI2⁺": "sextet", "RuI2⁻": "quartet"}, "in_ωB97M-V_eV": {"adiabatic ionisation energy": 9.08, "adiabatic electron affinity": 3.15}}, {"species": "CO", "name": "carbon monoxide", "spins": {"CO": "singlet", "CO⁺": "doublet"}, "in_ωB97M-V_eV": {"adiabatic ionisation energy": 14.21}, "notes": ["No form of CO⁻ was found that holds its electron and lies less than 1 eV above CO, in ωB97X-D3(BJ) and without zero-point energy."]}], "thresholds": [{"bond dissociation energy at 0 K": "RuI2(CO) → RuI2 + CO", "eV": {"ωB97M-V": 1.39, "PBE0-D3(BJ)": 1.73, "r²SCAN-D4": 1.97, "B2GP-PLYP-D3(BJ)": 1.75, "CCSD(T)": 1.51}, "agreement": "They agree on its sign, and span 0.58 eV (42% of ωB97M-V's).", "of_which_eV": {"zero-point": -0.09, "spin–orbit": 0.02}}, {"dissociative ionisation": "e⁻ + RuI2(CO) → RuI2⁺ + CO + 2 e⁻", "eV": {"ωB97M-V": 10.46, "PBE0-D3(BJ)": 10.46, "r²SCAN-D4": 10.47, "B2GP-PLYP-D3(BJ)": 10.35, "CCSD(T)": 10.25}, "agreement": "They agree on its sign, and span 0.22 eV (2% of ωB97M-V's).", "of_which_eV": {"zero-point": -0.09, "spin–orbit": -0.04}, "dissociation_energy_of_RuI2(CO)⁺_into_these_in_ωB97M-V_eV": 1.75}, {"dissociative ionisation": "e⁻ + RuI2(CO) → RuI2 + CO⁺ + 2 e⁻", "eV": {"ωB97M-V": 15.6, "PBE0-D3(BJ)": 15.71, "r²SCAN-D4": 15.8, "B2GP-PLYP-D3(BJ)": 15.78, "CCSD(T)": 15.51}, "agreement": "They agree on its sign, and span 0.29 eV (2% of ωB97M-V's).", "of_which_eV": {"zero-point": -0.09, "spin–orbit": 0.02}, "dissociation_energy_of_RuI2(CO)⁺_into_these_in_ωB97M-V_eV": 6.89}, {"dissociative attachment": "e⁻ + RuI2(CO) → RuI2⁻ + CO", "eV": {"ωB97M-V": -1.76, "PBE0-D3(BJ)": -1.07, "r²SCAN-D4": -0.77, "B2GP-PLYP-D3(BJ)": -1.23, "CCSD(T)": -1.47}, "agreement": "They agree on its sign, and span 0.99 eV (56% of ωB97M-V's).", "of_which_eV": {"zero-point": -0.1, "spin–orbit": 0.03}, "dissociation_energy_of_RuI2(CO)⁻_into_these_in_ωB97M-V_eV": 1.56}, {"ion pair": "e⁻ + RuI2(CO) → RuI2⁻ + CO⁺ + e⁻", "eV": {"ωB97M-V": 12.45, "PBE0-D3(BJ)": 12.9, "r²SCAN-D4": 13.07, "B2GP-PLYP-D3(BJ)": 12.79, "CCSD(T)": 12.53}, "agreement": "They agree on its sign, and span 0.62 eV (5% of ωB97M-V's).", "of_which_eV": {"zero-point": -0.09, "spin–orbit": 0.03}}]}], "notes": ["In ωB97M-V the lowest dissociative ionisation here is e⁻ + RuI2(CO) → RuI(CO)⁺ + I + 2 e⁻, at 10.38 eV. Another is lower in PBE0-D3(BJ), r²SCAN-D4, B2GP-PLYP-D3(BJ) and CCSD(T).", "In ωB97M-V the lowest dissociative attachment here is e⁻ + RuI2(CO) → RuI2⁻ + CO, at -1.76 eV. It's the lowest in the other methods too."]}, "structures": [{"species": "RuI2(CO)", "spin": "triplet", "⟨S²⟩_in_ωB97M-V": 2.01, "spins_relaxed": ["singlet", "triplet", "quintet"], "electronic_energies_of_other_low_spins_over_this_one_eV": {"singlet": {"ωB97M-V": 0.25, "PBE0-D3(BJ)": 0.24, "r²SCAN-D4": 0.14, "B2GP-PLYP-D3(BJ)": 0.17, "note": "This is a mixture of spins (⟨S²⟩ is 0.51 in ωB97M-V), so the pure singlet's gap may differ much."}}, "starts_relaxed": {"by the learned potential": 102, "by DFT": 15}, "in_ωB97X-D3(BJ)": {"parts": [{"part": "Ru", "count": 1, "Hirshfeld_charge_e": 0.39, "Hirshfeld_spin": 1.72}, {"part": "I", "count": 2, "distances_Å": {"Ru–I": 2.541}, "Hirshfeld_charge_e": -0.19, "Hirshfeld_spin": 0.15}, {"part": "CO", "count": 1, "distances_Å": {"Ru–C": 1.811}, "Hirshfeld_charge_e": -0.02, "Hirshfeld_spin": -0.03}], "angles_degrees": {"C–Ru–I": [96], "I–Ru–I": [168]}, "zero_point_energy_eV": 0.264, "harmonic_wavenumbers_cm⁻¹": "24 71 71 175 291 428 486 549 2158", "atoms_Å": "Ru 0.000 0.000 0.000; I -1.306 -0.794 -2.030; I 1.530 1.138 1.680; C -0.735 -1.166 1.174; O -1.195 -1.899 1.912"}}, {"species": "RuI2(CO)⁺", "spin": "doublet", "⟨S²⟩_in_ωB97M-V": 0.77, "spins_relaxed": ["doublet", "quartet", "sextet"], "electronic_energies_of_other_low_spins_over_this_one_eV": {"quartet": {"ωB97M-V": 0.06, "PBE0-D3(BJ)": -0.07, "r²SCAN-D4": -0.07, "B2GP-PLYP-D3(BJ)": 0.21}}, "starts_relaxed": {"by the learned potential": 54, "by DFT": 16}, "in_ωB97X-D3(BJ)": {"parts": [{"part": "Ru", "count": 1, "Hirshfeld_charge_e": 0.52, "Hirshfeld_spin": 0.7}, {"part": "I", "count": 2, "distances_Å": {"Ru–I": 2.436}, "Hirshfeld_charge_e": 0.18, "Hirshfeld_spin": 0.16}, {"part": "CO", "count": 1, "distances_Å": {"Ru–C": 1.836}, "Hirshfeld_charge_e": 0.11, "Hirshfeld_spin": -0.02}], "angles_degrees": {"C–Ru–I": [93], "I–Ru–I": [104]}, "zero_point_energy_eV": 0.278, "harmonic_wavenumbers_cm⁻¹": "63 85 97 273 288 458 472 518 2235", "atoms_Å": "Ru 0.000 0.000 0.000; I -0.346 -0.843 -2.259; I 2.401 0.397 0.109; C 0.134 -1.681 0.725; O 0.254 -2.724 1.134"}}, {"species": "RuI2(CO)⁻", "spin": "doublet", "⟨S²⟩_in_ωB97M-V": 0.76, "spins_relaxed": ["doublet", "quartet"], "starts_relaxed": {"by the learned potential": 22, "by DFT": 12}, "in_ωB97X-D3(BJ)": {"parts": [{"part": "Ru", "count": 1, "Hirshfeld_charge_e": 0.06, "Hirshfeld_spin": 0.93}, {"part": "I", "count": 2, "distances_Å": {"Ru–I": 2.591}, "Hirshfeld_charge_e": -0.4, "Hirshfeld_spin": 0.06}, {"part": "CO", "count": 1, "distances_Å": {"Ru–C": 1.757}, "Hirshfeld_charge_e": -0.26, "Hirshfeld_spin": -0.05}], "angles_degrees": {"C–Ru–I": [98], "I–Ru–I": [164]}, "zero_point_energy_eV": 0.259, "harmonic_wavenumbers_cm⁻¹": "49 66 70 151 250 460 513 613 2004", "atoms_Å": "Ru 0.000 0.000 0.000; I -1.306 -0.727 -2.116; I 1.583 1.222 1.646; C -0.658 -1.182 1.121; O -1.092 -1.963 1.863"}}], "notes_on_the_results": {"doubts": ["The spin–orbit shift, which is only rough for a transition metal's ions, is 0.46 eV for e⁻ + RuI2(CO) → RuI(CO) + I⁺ + 2 e⁻ (and over 0.3 eV for 1 more threshold).", "The methods disagree on the spin of RuI2(CO)⁺: the quartet is lower in PBE0-D3(BJ) and r²SCAN-D4, by up to 0.07 eV. The relaxed RuI2(CO)⁺ is taken as the doublet in every method.", "The methods disagree on the spin of RuI(CO): the doublet is lower in B2GP-PLYP-D3(BJ), by up to 0.02 eV. The relaxed RuI(CO) is taken as the quartet in every method.", "The methods disagree on the spin of RuI2⁺: the quartet is lower in ωB97M-V, by up to 0.16 eV. The relaxed RuI2⁺ is taken as the sextet in every method."]}, "run_times": ["search over shapes, conformers and spins, with the learned potential OrbMol-v2, 2 runs (4 to 5 atoms): 21 to 42 s each on 4 vCPUs (AMD EPYC).", "ωB97X-D3(BJ) relaxations of a neutral species, with its vibrations, and its single points in four functionals and with spin–orbit coupling, and its ions at that structure, its Hartree–Fock orbitals and its dipole in small fields, in PySCF (5 atoms): 3,045 s on 8 vCPUs (AMD EPYC).", "CCSD(T) in a quadruple-zeta basis, in PySCF, 12 runs (4 to 5 atoms): 335 to 2,109 s each on 16 vCPUs (AMD EPYC, Intel Xeon).", "search over the ions' shapes, conformers and spins, with the learned potential OrbMol-v2, 3 runs (3 to 5 atoms): 27 to 34 s each on 4 vCPUs (AMD EPYC, Intel Xeon).", "ωB97X-D3(BJ) relaxations of a cation, with its vibrations, and its single points in four functionals and with spin–orbit coupling, in PySCF (5 atoms): 1,694 s on 8 vCPUs (AMD EPYC).", "ωB97X-D3(BJ) relaxations of an anion, with its vibrations, and its single points in four functionals and with spin–orbit coupling, in PySCF (5 atoms): 1,645 s on 8 vCPUs (AMD EPYC).", "ωB97X-D3(BJ) relaxations of a neutral species, with its vibrations, and its single points in four functionals and with spin–orbit coupling, and its ions at that structure, its Hartree–Fock orbitals and its dipole in small fields, in PySCF, 4 runs (1 to 4 atoms): 21 to 1,315 s each on 4 vCPUs (AMD EPYC, Intel Xeon).", "ωB97X-D3(BJ) relaxations of a cation, with its vibrations, and its single points in four functionals and with spin–orbit coupling, in PySCF, 4 runs (1 to 4 atoms): 26 to 1,652 s each on 4 vCPUs (AMD EPYC).", "ωB97X-D3(BJ) relaxations of an anion, with its vibrations, and its single points in four functionals and with spin–orbit coupling, in PySCF, 3 runs (1 to 4 atoms): 39 to 979 s each on 4 vCPUs (AMD EPYC).", "CCSD(T) in a quadruple-zeta basis, in PySCF, 5 runs (1 to 2 atoms): 7 to 45 s each on 4 vCPUs (AMD EPYC).", "CCSD(T) in a quadruple-zeta basis, in PySCF, 6 runs (3 atoms): 264 to 672 s each on 8 vCPUs (AMD EPYC, Intel Xeon).", "ωB97X-D3(BJ) relaxations of an anion, in PySCF (2 atoms): 14 s on 4 vCPUs (AMD EPYC)."]}